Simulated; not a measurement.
{"material": "monolayer TiS₃ on Ni(111)", "family": "contacts to monolayer semiconductors", "design": {"channel": "TiS3", "contact": "Ni", "face": null}, "system": "monolayer TiS₃ on Ni(111)", "channel": "TiS₃", "contact": "Ni", "contact_structure": "fcc", "contact_face": "(111)", "method": "One unstrained sheet on a slab of the contact, relaxed in r²SCAN+rVV10 by our DFT code, with 0.1 eV of Gaussian smearing, from a structure that the learned potential PET-MAD had chosen and relaxed. The free sheet's HSE06 band edges, with spin–orbit shifts from r²SCAN in VASP, are placed by the electrostatic potential at the sheet's innermost atoms. The values are the cells' weighted mean.", "check_against_measurements": {"summary": "Against published spectra of 18 monolayers on clean conductors (such as those of Bruix et al.), hole barriers were 0.20 eV off (root mean square, and 0.64 at worst), and the change from one channel to another 0.13 eV off, while three monolayer transistors' electron barriers (Xing et al. and Liu et al.) were 0.16 to 0.63 eV under the calculated ones. The change from one contact to another is much less sure: in those spectra it was 0.23 eV off, no better than predicting no change (0.20), and in devices, mostly of thicker flakes that were calculated as one sheet, it was 0.34 eV off against 0.42, a gain that rests on one laboratory's series, with only 5 of 14 large calculated changes measured at half their size or more. One more measured contact gave no result, as its relaxation didn't settle. A later comparison, with one spectrum each of MoSSe, WSSe, PtTe₂, phosphorene, arsenene and PbI₂ (such as that of Sakano et al.), was worse: their hole barriers were 0.38 eV off (0.73 for phosphorene), and a change of channel 0.41 eV, against 0.73 for predicting none. Beyond those, only the dichalcogenides of Mo and W, PtSe₂, InSe and GaSe were compared. The other properties, the metallic compounds and most of the other contacts weren't.", "properties": {"electron barrier": {"bar": "missed, with an error of 0.23 eV in a change of contact in spectra, against 0.20 for predicting no change, though it met the bar in devices and, over all the spectra, for a change of channel", "least_change_taken_as_resolved": "0.45 eV"}, "hole barrier": {"bar": "missed, with an error of 0.23 eV in a change of contact in spectra, against 0.20 for predicting no change, though it met the bar in devices and, over all the spectra, for a change of channel", "least_change_taken_as_resolved": "0.45 eV"}}, "failed": {"a barrier's change between two contacts, against spectra": "an error in a change of 0.23 eV, against a bar of 0.40 and 0.20 for predicting no change, though it beat that against devices"}}, "limits": "This is an ideal, clean and static contact to an undoped sheet, unlike a metal that is evaporated straight onto one. The free sheet's edges are moved rigidly, which leaves out the contact's screening of the gap and the mixing of their states. Barriers read from transistors can be far lower. Only pure Fe, Co and Ni have spin, and no charge density wave is looked for. The sheet can shift one thin slab's work function by up to about 0.3 eV.", "caution": "Some of these results are doubtful; see the notes after them.", "definitions": "The electron barrier is the sheet's conduction edge less the Fermi level, and the hole barrier the Fermi level less its valence edge. The spacing is between the two facing planes of atoms. The work of separation parts the two without letting either relax.", "free_sheet": {"structure": "ZrSe₃ type", "lattice_A": [3.401, 5.006], "ionisation_energy_eV": 5.817, "electron_affinity_eV": 4.702}, "values": {"electron_barrier_eV": 0.198, "hole_barrier_eV": 0.917, "work_function_of_slab_underside_eV": 4.935, "vacuum_level_change_on_adding_sheet_eV": 0.075, "rigid_work_of_separation_J_per_m2": 2.44, "spacing_between_outer_planes_A": 1.941}, "cells": [{"contact_thickness": "5 planes", "contact_strains": [0.0213, 0.0015], "area_A2": 85.13, "weight": 0.5, "values": {"electron_barrier_eV": 0.199, "hole_barrier_eV": 0.916, "work_function_of_slab_underside_eV": 4.938, "vacuum_level_change_on_adding_sheet_eV": 0.071, "rigid_work_of_separation_J_per_m2": 2.444, "spacing_between_outer_planes_A": 1.941}, "largest_force_eV_per_A": 0.017, "structure_from_learned_potential": {"cell_A": [[0.0, 5.006, 0.0], [-17.005, 0.0, 0.0], [0.0, 0.0, 29.497]], "symbols": ["Ti", "Ti", "S", "S", "S", "S", "S", "S", "Ti", "Ti", "S", "S", "S", "S", "S", "S", "Ti", "Ti", "S", "S", "S", "S", "S", "S", "Ti", "Ti", "S", "S", "S", "S", "S", "S", "Ti", "Ti", "S", "S", "S", "S", "S", "S", "Ni", "Ni", "Ni", "Ni", "Ni", "Ni", "Ni", "Ni", "Ni", "Ni", "Ni", "Ni", "Ni", "Ni", "Ni", "Ni", "Ni", "Ni", "Ni", "Ni", "Ni", "Ni", "Ni", "Ni", "Ni", "Ni", "Ni", "Ni", "Ni", "Ni", "Ni", "Ni", "Ni", "Ni", "Ni", "Ni", "Ni", "Ni", "Ni", "Ni", "Ni", "Ni", "Ni", "Ni", "Ni", "Ni", "Ni", "Ni", "Ni", "Ni", "Ni", "Ni", "Ni", "Ni", "Ni", "Ni", "Ni", "Ni", "Ni", "Ni", "Ni", "Ni", "Ni", "Ni", "Ni", "Ni", "Ni", "Ni", "Ni", "Ni", "Ni", "Ni", "Ni", "Ni", "Ni", "Ni", "Ni", "Ni", "Ni", "Ni"], "positions_A": [[-13.662, 0.003, 20.88], [-11.89, 2.505, 18.239], [-13.506, 1.262, 16.623], [-12.011, 1.018, 22.438], [-13.505, 3.736, 16.626], [-12.009, 3.986, 22.435], [-13.67, 2.505, 19.923], [-11.926, 0.006, 19.189], [-10.259, 0.003, 21.018], [-8.548, 2.504, 18.3], [-10.194, 1.25, 16.939], [-8.537, 1.018, 22.497], [-10.194, 3.758, 16.941], [-8.534, 3.987, 22.496], [-10.261, 2.506, 20.081], [-8.546, 0.005, 19.28], [-6.822, 0.002, 21.002], [-5.199, 2.504, 18.207], [-6.918, 1.248, 16.915], [-5.072, 1.018, 22.414], [-6.917, 3.758, 16.916], [-5.069, 3.985, 22.412], [-6.817, 2.505, 20.062], [-5.164, 0.004, 19.161], [-3.422, 0.002, 20.851], [-1.772, 2.505, 18.055], [-3.558, 1.259, 16.613], [-1.703, 1.018, 22.289], [-3.558, 3.738, 16.616], [-1.7, 3.984, 22.285], [-3.414, 2.505, 19.892], [-1.774, 0.006, 19.003], [-0.039, 0.002, 20.762], [1.717, 2.504, 18.073], [-0.018, 1.293, 16.672], [1.609, 1.018, 22.305], [-0.018, 3.711, 16.672], [1.611, 3.984, 22.3], [-0.038, 2.506, 19.809], [1.71, 0.006, 19.018], [-14.899, 3.752, 14.892], [-14.899, 1.254, 14.891], [-12.748, 2.501, 14.966], [-10.613, 3.75, 14.862], [-12.752, -0.002, 14.924], [-10.614, 1.253, 14.859], [-8.513, 2.5, 14.885], [-6.42, 3.749, 14.855], [-8.514, -0.002, 14.824], [-6.42, 1.254, 14.854], [-4.303, 2.5, 14.951], [-2.145, 3.75, 14.893], [-4.298, -0.003, 14.91], [-2.144, 1.254, 14.892], [-0.028, 2.502, 14.9], [-0.027, -0.001, 14.93], [-15.588, 0.0, 12.9], [-15.588, 2.503, 12.9], [-13.462, 3.754, 12.9], [-11.337, 0.0, 12.9], [-13.462, 1.252, 12.9], [-11.337, 2.503, 12.9], [-9.211, 3.754, 12.9], [-7.086, 5.006, 12.9], [-9.211, 1.252, 12.9], [-7.086, 2.503, 12.9], [-4.96, 3.754, 12.9], [-2.834, 5.006, 12.9], [-4.96, 1.252, 12.9], [-2.834, 2.503, 12.9], [-0.709, 3.754, 12.9], [-0.709, 1.252, 12.9], [-16.297, 1.252, 10.92], [-16.297, 3.754, 10.92], [-14.171, 5.006, 10.92], [-12.045, 1.252, 10.92], [-14.171, 2.503, 10.92], [-12.045, 3.754, 10.92], [-9.92, 5.006, 10.92], [-7.794, 1.252, 10.92], [-9.92, 2.503, 10.92], [-7.794, 3.754, 10.92], [-5.668, 5.006, 10.92], [-3.543, 1.252, 10.92], [-5.668, 2.503, 10.92], [-3.543, 3.754, 10.92], [-1.417, 5.006, 10.92], [-1.417, 2.503, 10.92], [0.0, 2.503, 8.952], [0.0, 0.0, 8.952], [-14.88, 1.252, 8.952], [-12.754, 2.503, 8.952], [-14.88, 3.754, 8.952], [-12.754, 0.0, 8.952], [-10.628, 1.252, 8.952], [-8.503, 2.503, 8.952], [-10.628, 3.754, 8.952], [-8.503, 0.0, 8.952], [-6.377, 1.252, 8.952], [-4.251, 2.503, 8.952], [-6.377, 3.754, 8.952], [-4.251, 0.0, 8.952], [-2.126, 1.252, 8.952], [-2.126, 3.754, 8.952], [-0.709, 3.754, 7.0], [-0.709, 1.252, 7.0], [-15.588, 2.503, 7.0], [-13.462, 3.754, 7.0], [-15.588, 5.006, 7.0], [-13.462, 1.252, 7.0], [-11.337, 2.503, 7.0], [-9.211, 3.754, 7.0], [-11.337, 5.006, 7.0], [-9.211, 1.252, 7.0], [-7.086, 2.503, 7.0], [-4.96, 3.754, 7.0], [-7.086, 5.006, 7.0], [-4.96, 1.252, 7.0], [-2.834, 2.503, 7.0], [-2.834, 5.006, 7.0]]}, "structure_after_dft": {"cell_A": [[0.0, 5.006, 0.0], [-17.005, 0.0, 0.0], [0.0, 0.0, 29.497]], "symbols": ["Ti", "Ti", "S", "S", "S", "S", "S", "S", "Ti", "Ti", "S", "S", "S", "S", "S", "S", "Ti", "Ti", "S", "S", "S", "S", "S", "S", "Ti", "Ti", "S", "S", "S", "S", "S", "S", "Ti", "Ti", "S", "S", "S", "S", "S", "S", "Ni", "Ni", "Ni", "Ni", "Ni", "Ni", "Ni", "Ni", "Ni", "Ni", "Ni", "Ni", "Ni", "Ni", "Ni", "Ni", "Ni", "Ni", "Ni", "Ni", "Ni", "Ni", "Ni", "Ni", "Ni", "Ni", "Ni", "Ni", "Ni", "Ni", "Ni", "Ni", "Ni", "Ni", "Ni", "Ni", "Ni", "Ni", "Ni", "Ni", "Ni", "Ni", "Ni", "Ni", "Ni", "Ni", "Ni", "Ni", "Ni", "Ni", "Ni", "Ni", "Ni", "Ni", "Ni", "Ni", "Ni", "Ni", "Ni", "Ni", "Ni", "Ni", "Ni", "Ni", "Ni", "Ni", "Ni", "Ni", "Ni", "Ni", "Ni", "Ni", "Ni", "Ni", "Ni", "Ni", "Ni", "Ni", "Ni", "Ni"], "positions_A": [[-13.649, 0.002, 20.935], [-11.898, 2.504, 18.278], [-13.54, 1.261, 16.731], [-11.984, 1.021, 22.484], [-13.54, 3.745, 16.731], [-11.985, 3.988, 22.484], [-13.656, 2.504, 19.995], [-11.926, 0.001, 19.234], [-10.247, 0.001, 21.038], [-8.534, 2.504, 18.346], [-10.192, 1.253, 16.988], [-8.526, 1.02, 22.529], [-10.192, 3.755, 16.988], [-8.526, 3.988, 22.529], [-10.257, 2.504, 20.11], [-8.532, 0.001, 19.318], [-6.812, 0.001, 21.029], [-5.165, 2.504, 18.264], [-6.88, 1.252, 16.979], [-5.072, 1.021, 22.47], [-6.88, 3.755, 16.979], [-5.072, 3.988, 22.47], [-6.8, 2.504, 20.101], [-5.135, 0.001, 19.219], [-3.411, 0.001, 20.919], [-1.769, 2.503, 18.144], [-3.516, 1.257, 16.714], [-1.692, 1.021, 22.369], [-3.516, 3.749, 16.714], [-1.692, 3.988, 22.369], [-3.403, 2.504, 19.976], [-1.755, 0.001, 19.088], [-0.028, 0.001, 20.839], [1.723, 2.503, 18.16], [-0.014, 1.295, 16.755], [1.631, 1.021, 22.377], [-0.014, 3.711, 16.756], [1.631, 3.988, 22.377], [-0.03, 2.504, 19.899], [1.706, 0.001, 19.1], [-14.869, 3.753, 14.875], [-14.869, 1.252, 14.875], [-12.749, 2.503, 14.993], [-10.621, 3.756, 14.861], [-12.754, -0.0, 14.893], [-10.621, 1.251, 14.861], [-8.528, 2.503, 14.884], [-6.435, 3.754, 14.86], [-8.526, 0.0, 14.819], [-6.435, 1.252, 14.86], [-4.306, 2.503, 14.978], [-2.15, 3.754, 14.884], [-4.313, -0.0, 14.876], [-2.15, 1.251, 14.884], [-0.025, 2.503, 14.945], [-0.029, -0.0, 14.925], [-15.588, 0.0, 12.897], [-15.588, 2.503, 12.897], [-13.462, 3.754, 12.897], [-11.337, 0.0, 12.897], [-13.462, 1.252, 12.897], [-11.337, 2.503, 12.897], [-9.211, 3.754, 12.897], [-7.086, 5.006, 12.897], [-9.211, 1.252, 12.897], [-7.086, 2.503, 12.897], [-4.96, 3.754, 12.897], [-2.834, 5.006, 12.897], [-4.96, 1.252, 12.897], [-2.834, 2.503, 12.897], [-0.709, 3.754, 12.897], [-0.709, 1.252, 12.897], [-16.297, 1.252, 10.905], [-16.297, 3.754, 10.905], [-14.171, 5.006, 10.905], [-12.045, 1.252, 10.905], [-14.171, 2.503, 10.905], [-12.045, 3.754, 10.905], [-9.92, 5.006, 10.905], [-7.794, 1.252, 10.905], [-9.92, 2.503, 10.905], [-7.794, 3.754, 10.905], [-5.668, 5.006, 10.905], [-3.543, 1.252, 10.905], [-5.668, 2.503, 10.905], [-3.543, 3.754, 10.905], [-1.417, 5.006, 10.905], [-1.417, 2.503, 10.905], [0.0, 2.503, 8.917], [0.0, 0.0, 8.917], [-14.88, 1.252, 8.917], [-12.754, 2.503, 8.917], [-14.88, 3.754, 8.917], [-12.754, 0.0, 8.917], [-10.628, 1.252, 8.917], [-8.503, 2.503, 8.917], [-10.628, 3.754, 8.917], [-8.503, 0.0, 8.917], [-6.377, 1.252, 8.917], [-4.251, 2.503, 8.917], [-6.377, 3.754, 8.917], [-4.251, 0.0, 8.917], [-2.126, 1.252, 8.917], [-2.126, 3.754, 8.917], [-0.709, 3.754, 6.949], [-0.709, 1.252, 6.949], [-15.588, 2.503, 6.949], [-13.462, 3.754, 6.949], [-15.588, 5.006, 6.949], [-13.462, 1.252, 6.949], [-11.337, 2.503, 6.949], [-9.211, 3.754, 6.949], [-11.337, 5.006, 6.949], [-9.211, 1.252, 6.949], [-7.086, 2.503, 6.949], [-4.96, 3.754, 6.949], [-7.086, 5.006, 6.949], [-4.96, 1.252, 6.949], [-2.834, 2.503, 6.949], [-2.834, 5.006, 6.949]]}}, {"contact_thickness": "6 planes", "contact_strains": [0.0213, 0.0015], "area_A2": 85.13, "weight": 0.5, "values": {"electron_barrier_eV": 0.197, "hole_barrier_eV": 0.918, "work_function_of_slab_underside_eV": 4.932, "vacuum_level_change_on_adding_sheet_eV": 0.078, "rigid_work_of_separation_J_per_m2": 2.437, "spacing_between_outer_planes_A": 1.941}, "largest_force_eV_per_A": 0.018, "structure_from_learned_potential": {"cell_A": [[0.0, 5.006, 0.0], [-17.005, 0.0, 0.0], [0.0, 0.0, 31.477]], "symbols": ["Ti", "Ti", "S", "S", "S", "S", "S", "S", "Ti", "Ti", "S", "S", "S", "S", "S", "S", "Ti", "Ti", "S", "S", "S", "S", "S", "S", "Ti", "Ti", "S", "S", "S", "S", "S", "S", "Ti", "Ti", "S", "S", "S", "S", "S", "S", "Ni", "Ni", "Ni", "Ni", "Ni", "Ni", "Ni", "Ni", "Ni", "Ni", "Ni", "Ni", "Ni", "Ni", "Ni", "Ni", "Ni", "Ni", "Ni", "Ni", "Ni", "Ni", "Ni", "Ni", "Ni", "Ni", "Ni", "Ni", "Ni", "Ni", "Ni", "Ni", "Ni", "Ni", "Ni", "Ni", "Ni", "Ni", "Ni", "Ni", "Ni", "Ni", "Ni", "Ni", "Ni", "Ni", "Ni", "Ni", "Ni", "Ni", "Ni", "Ni", "Ni", "Ni", "Ni", "Ni", "Ni", "Ni", "Ni", "Ni", "Ni", "Ni", "Ni", "Ni", "Ni", "Ni", "Ni", "Ni", "Ni", "Ni", "Ni", "Ni", "Ni", "Ni", "Ni", "Ni", "Ni", "Ni", "Ni", "Ni", "Ni", "Ni", "Ni", "Ni", "Ni", "Ni", "Ni", "Ni", "Ni", "Ni", "Ni", "Ni", "Ni", "Ni", "Ni", "Ni"], "positions_A": [[-29.792, 2.506, 22.742], [-28.035, 5.008, 20.053], [-29.77, 3.797, 18.652], [-28.144, 3.521, 24.284], [-29.77, 6.214, 18.651], [-28.142, 6.487, 24.28], [-29.791, 5.009, 21.788], [-28.042, 2.508, 20.998], [-26.41, 2.506, 22.859], [-24.637, 5.008, 20.218], [-26.255, 3.764, 18.603], [-24.76, 3.522, 24.418], [-26.252, 6.238, 18.605], [-24.757, 6.489, 24.416], [-26.417, 5.008, 21.903], [-24.673, 2.509, 21.168], [-23.007, 2.506, 22.998], [-21.296, 5.007, 20.28], [-22.941, 3.753, 18.917], [-21.285, 3.522, 24.477], [-22.941, 6.261, 18.919], [-21.282, 6.491, 24.477], [-23.009, 5.009, 22.061], [-21.295, 2.508, 21.261], [-19.57, 2.506, 22.982], [-17.946, 5.007, 20.189], [-19.664, 3.751, 18.897], [-17.82, 3.522, 24.393], [-19.662, 6.261, 18.899], [-17.817, 6.489, 24.392], [-19.566, 5.008, 22.043], [-17.911, 2.508, 21.142], [-16.17, 2.506, 22.83], [-14.519, 5.008, 20.034], [-16.308, 3.763, 18.592], [-14.45, 3.521, 24.269], [-16.307, 6.242, 18.595], [-14.447, 6.488, 24.264], [-16.161, 5.008, 21.872], [-14.522, 2.509, 20.982], [-14.898, 3.757, 16.87], [-14.898, 1.247, 16.87], [-12.78, 2.502, 16.91], [-10.647, 3.756, 16.871], [-12.781, -0.001, 16.879], [-10.646, 1.248, 16.872], [-8.5, 2.5, 16.903], [-6.362, 3.756, 16.838], [-8.496, -0.003, 16.944], [-6.362, 1.248, 16.84], [-4.263, 2.501, 16.802], [-2.17, 3.757, 16.833], [-4.263, -0.002, 16.863], [-2.17, 1.246, 16.835], [-0.047, 2.5, 16.889], [-0.051, -0.003, 16.931], [-15.588, 0.0, 14.88], [-15.588, 2.503, 14.88], [-13.462, 3.754, 14.88], [-11.337, 0.0, 14.88], [-13.462, 1.252, 14.88], [-11.337, 2.503, 14.88], [-9.211, 3.754, 14.88], [-7.086, 5.006, 14.88], [-9.211, 1.252, 14.88], [-7.086, 2.503, 14.88], [-4.96, 3.754, 14.88], [-2.834, 5.006, 14.88], [-4.96, 1.252, 14.88], [-2.834, 2.503, 14.88], [-0.709, 3.754, 14.88], [-0.709, 1.252, 14.88], [-16.297, 1.252, 12.9], [-16.297, 3.754, 12.9], [-14.171, 5.006, 12.9], [-12.045, 1.252, 12.9], [-14.171, 2.503, 12.9], [-12.045, 3.754, 12.9], [-9.92, 5.006, 12.9], [-7.794, 1.252, 12.9], [-9.92, 2.503, 12.9], [-7.794, 3.754, 12.9], [-5.668, 5.006, 12.9], [-3.543, 1.252, 12.9], [-5.668, 2.503, 12.9], [-3.543, 3.754, 12.9], [-1.417, 5.006, 12.9], [-1.417, 2.503, 12.9], [0.0, 2.503, 10.92], [0.0, 0.0, 10.92], [-14.88, 1.252, 10.92], [-12.754, 2.503, 10.92], [-14.88, 3.754, 10.92], [-12.754, 0.0, 10.92], [-10.628, 1.252, 10.92], [-8.503, 2.503, 10.92], [-10.628, 3.754, 10.92], [-8.503, 0.0, 10.92], [-6.377, 1.252, 10.92], [-4.251, 2.503, 10.92], [-6.377, 3.754, 10.92], [-4.251, 0.0, 10.92], [-2.126, 1.252, 10.92], [-2.126, 3.754, 10.92], [-0.709, 3.754, 8.952], [-0.709, 1.252, 8.952], [-15.588, 2.503, 8.952], [-13.462, 3.754, 8.952], [-15.588, 5.006, 8.952], [-13.462, 1.252, 8.952], [-11.337, 2.503, 8.952], [-9.211, 3.754, 8.952], [-11.337, 5.006, 8.952], [-9.211, 1.252, 8.952], [-7.086, 2.503, 8.952], [-4.96, 3.754, 8.952], [-7.086, 5.006, 8.952], [-4.96, 1.252, 8.952], [-2.834, 2.503, 8.952], [-2.834, 5.006, 8.952], [-1.417, 5.006, 7.0], [-1.417, 2.503, 7.0], [-16.297, 3.754, 7.0], [-14.171, 5.006, 7.0], [-16.297, 1.252, 7.0], [-14.171, 2.503, 7.0], [-12.045, 3.754, 7.0], [-9.92, 5.006, 7.0], [-12.045, 1.252, 7.0], [-9.92, 2.503, 7.0], [-7.794, 3.754, 7.0], [-5.668, 5.006, 7.0], [-7.794, 1.252, 7.0], [-5.668, 2.503, 7.0], [-3.543, 3.754, 7.0], [-3.543, 1.252, 7.0]]}, "structure_after_dft": {"cell_A": [[0.0, 5.006, 0.0], [-17.005, 0.0, 0.0], [0.0, 0.0, 31.477]], "symbols": ["Ti", "Ti", "S", "S", "S", "S", "S", "S", "Ti", "Ti", "S", "S", "S", "S", "S", "S", "Ti", "Ti", "S", "S", "S", "S", "S", "S", "Ti", "Ti", "S", "S", "S", "S", "S", "S", "Ti", "Ti", "S", "S", "S", "S", "S", "S", "Ni", "Ni", "Ni", "Ni", "Ni", "Ni", "Ni", "Ni", "Ni", "Ni", "Ni", "Ni", "Ni", "Ni", "Ni", "Ni", "Ni", "Ni", "Ni", "Ni", "Ni", "Ni", "Ni", "Ni", "Ni", "Ni", "Ni", "Ni", "Ni", "Ni", "Ni", "Ni", "Ni", "Ni", "Ni", "Ni", "Ni", "Ni", "Ni", "Ni", "Ni", "Ni", "Ni", "Ni", "Ni", "Ni", "Ni", "Ni", "Ni", "Ni", "Ni", "Ni", "Ni", "Ni", "Ni", "Ni", "Ni", "Ni", "Ni", "Ni", "Ni", "Ni", "Ni", "Ni", "Ni", "Ni", "Ni", "Ni", "Ni", "Ni", "Ni", "Ni", "Ni", "Ni", "Ni", "Ni", "Ni", "Ni", "Ni", "Ni", "Ni", "Ni", "Ni", "Ni", "Ni", "Ni", "Ni", "Ni", "Ni", "Ni", "Ni", "Ni", "Ni", "Ni", "Ni", "Ni"], "positions_A": [[-29.782, 2.504, 22.818], [-28.026, 5.006, 20.138], [-29.766, 3.792, 18.736], [-28.124, 3.524, 24.358], [-29.766, 6.22, 18.736], [-28.125, 6.491, 24.359], [-29.784, 5.007, 21.877], [-28.046, 2.504, 21.082], [-26.398, 2.505, 22.919], [-24.644, 5.007, 20.266], [-26.286, 3.761, 18.719], [-24.734, 3.524, 24.469], [-26.287, 6.251, 18.719], [-24.734, 6.491, 24.469], [-26.406, 5.007, 21.979], [-24.673, 2.504, 21.22], [-22.995, 2.505, 23.025], [-21.282, 5.007, 20.331], [-22.942, 3.755, 18.974], [-21.274, 3.524, 24.516], [-22.942, 6.259, 18.974], [-21.274, 6.492, 24.516], [-23.005, 5.007, 22.098], [-21.28, 2.504, 21.303], [-19.56, 2.504, 23.015], [-17.919, 5.007, 20.25], [-19.631, 3.754, 18.963], [-17.819, 3.524, 24.453], [-19.631, 6.259, 18.963], [-17.819, 6.491, 24.453], [-19.549, 5.007, 22.088], [-17.886, 2.504, 21.202], [-16.159, 2.504, 22.899], [-14.517, 5.006, 20.121], [-16.271, 3.759, 18.697], [-14.44, 3.524, 24.349], [-16.271, 6.253, 18.698], [-14.44, 6.491, 24.349], [-16.15, 5.007, 21.956], [-14.505, 2.504, 21.067], [-14.897, 3.755, 16.872], [-14.897, 1.251, 16.872], [-12.781, 2.503, 16.902], [-10.614, 3.754, 16.87], [-12.778, 0.0, 16.925], [-10.614, 1.251, 16.87], [-8.498, 2.503, 16.868], [-6.364, 3.756, 16.846], [-8.496, -0.0, 16.972], [-6.364, 1.25, 16.846], [-4.271, 2.503, 16.802], [-2.178, 3.756, 16.841], [-4.27, 0.0, 16.871], [-2.178, 1.25, 16.841], [-0.057, 2.503, 16.862], [-0.049, -0.0, 16.962], [-15.588, 0.0, 14.881], [-15.588, 2.503, 14.881], [-13.462, 3.754, 14.881], [-11.337, 0.0, 14.881], [-13.462, 1.252, 14.881], [-11.337, 2.503, 14.881], [-9.211, 3.754, 14.881], [-7.086, 5.006, 14.881], [-9.211, 1.252, 14.881], [-7.086, 2.503, 14.881], [-4.96, 3.754, 14.881], [-2.834, 5.006, 14.881], [-4.96, 1.252, 14.881], [-2.834, 2.503, 14.881], [-0.709, 3.754, 14.881], [-0.709, 1.252, 14.881], [-16.297, 1.252, 12.895], [-16.297, 3.754, 12.895], [-14.171, 5.006, 12.895], [-12.045, 1.252, 12.895], [-14.171, 2.503, 12.895], [-12.045, 3.754, 12.895], [-9.92, 5.006, 12.895], [-7.794, 1.252, 12.895], [-9.92, 2.503, 12.895], [-7.794, 3.754, 12.895], [-5.668, 5.006, 12.895], [-3.543, 1.252, 12.895], [-5.668, 2.503, 12.895], [-3.543, 3.754, 12.895], [-1.417, 5.006, 12.895], [-1.417, 2.503, 12.895], [0.0, 2.503, 10.901], [0.0, 0.0, 10.901], [-14.88, 1.252, 10.901], [-12.754, 2.503, 10.901], [-14.88, 3.754, 10.901], [-12.754, 0.0, 10.901], [-10.628, 1.252, 10.901], [-8.503, 2.503, 10.901], [-10.628, 3.754, 10.901], [-8.503, 0.0, 10.901], [-6.377, 1.252, 10.901], [-4.251, 2.503, 10.901], [-6.377, 3.754, 10.901], [-4.251, 0.0, 10.901], [-2.126, 1.252, 10.901], [-2.126, 3.754, 10.901], [-0.709, 3.754, 8.912], [-0.709, 1.252, 8.912], [-15.588, 2.503, 8.912], [-13.462, 3.754, 8.912], [-15.588, 5.006, 8.912], [-13.462, 1.252, 8.912], [-11.337, 2.503, 8.912], [-9.211, 3.754, 8.912], [-11.337, 5.006, 8.912], [-9.211, 1.252, 8.912], [-7.086, 2.503, 8.912], [-4.96, 3.754, 8.912], [-7.086, 5.006, 8.912], [-4.96, 1.252, 8.912], [-2.834, 2.503, 8.912], [-2.834, 5.006, 8.912], [-1.417, 5.006, 6.945], [-1.417, 2.503, 6.945], [-16.297, 3.754, 6.945], [-14.171, 5.006, 6.945], [-16.297, 1.252, 6.945], [-14.171, 2.503, 6.945], [-12.045, 3.754, 6.945], [-9.92, 5.006, 6.945], [-12.045, 1.252, 6.945], [-9.92, 2.503, 6.945], [-7.794, 3.754, 6.945], [-5.668, 5.006, 6.945], [-7.794, 1.252, 6.945], [-5.668, 2.503, 6.945], [-3.543, 3.754, 6.945], [-3.543, 1.252, 6.945]]}}], "notes_on_the_results": {"notes": ["in the slab's own method the sheet's conduction edge lies at −0.17 eV from the Fermi level, so with 0.1 eV of smearing electrons enter that band and hold the Fermi level there; the electron barrier uses HSE06's edge with its spin–orbit shift, which lies at +0.37 eV from that one", "a bond in the sheet has changed by over 10%, so the barriers only say where the free sheet's edges would lie"]}, "run_times": ["starting structure from the learned potential PET-MAD, 2 runs (120 to 136 atoms): 81 to 93 s each on 16 vCPUs (AMD EPYC).", "r²SCAN+rVV10 relaxation in our DFT code, 2 runs (120 to 136 atoms): 2,687 to 3,570 s each on 60 vCPUs (AMD EPYC).", "r²SCAN+rVV10 single point in our DFT code, 2 runs (120 to 136 atoms): 2,851 to 11,861 s each on 60 vCPUs (AMD EPYC).", "r²SCAN+rVV10 single points on the whole and its two parts in our DFT code, 2 runs (120 to 136 atoms): 3,506 to 5,124 s each on 60 vCPUs (AMD EPYC)."]}